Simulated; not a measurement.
{"series": "A free film of antipolar orthorhombic (Pbca) ZrO2 with (011) faces, 8 layers of cations thick, at its crystal's own lattice, with n × (H2O taken up) on each face of the cell", "what_changes": "the number n", "about": "These values are gathered from the members' own records, and the series may have further members that aren't given here. A pair of members is compared in the methods that have both. The methods disagree on it if two put it in opposite orders, each by more than any stated margin, and it's otherwise too close to tell if one is within that margin. Signs are counted likewise. A percentage is null where the mean size is within the margin. Agreement between methods doesn't show that they're right.", "quantities": [{"quantity": "the mean surface energy of its two faces, against free H2O at 0 K, in J/m²", "methods_and_checks": ["Single points, in VASP unless another code is named, on r²SCAN+rVV10 structures that the learned potential PET-MAD searched, at 0 K with static nuclei. One-shot HSE06 is HSE06's energy and levels on r²SCAN+rVV10's orbitals, without self-consistency. r²SCAN+rVV10's adsorption energies of water, with no vibrations, against 10 heats measured on oxides' powders: 39% off on average (our mark is 25%), and 10 are too large in size; the changes between them are 59% off (mark 50%), and 26 of 33 go the right way. This missed our marks. r²SCAN+rVV10's adsorption energies of water and ammonia, with no vibrations, against 6 from thermal desorption off single faces of TiO2 and MgO: 24% off on average (our mark is 25%), and 5 are too large in size; the changes between them are 40% off (mark 50%), and 6 of 6 go the right way. This met our marks. r²SCAN+rVV10's surface energies with water, against 7 measured on powders: 62% off on average (our mark is 25%), and 0 are too large in size; the changes between them are 92% off (mark 50%), and 13 of 17 go the right way. This missed our marks. A search with twice the effort, from another seed, found a lower form, by over 0.02 J/m², in 3 of 34 films with an ending or moved ions that keep their phase. The largest gain was 0.09 J/m², or 8% of their mean surface energy. The records give the forms so found, but a film with no such start may have missed as much."], "members": [{"member": "n = 3", "note": "The bare film that its change counts from lies on another cut of the crystal, so that change includes rearranging the film from one cut to the other.", "r²SCAN+rVV10": 0.667, "r²SCAN": 0.508, "PBEsol": 0.48, "LDA": 0.493, "one-shot HSE06": 0.474}, {"member": "n = 6", "note": "It was cut through a plane of cations, which left at least one face grooved or stepped, with its outer plane only partly filled. Its layers here are equal groups of cations in order of their heights as cut, and one may span two planes.", "r²SCAN+rVV10": -0.111, "r²SCAN": -0.179, "PBEsol": -0.23, "LDA": -0.483, "one-shot HSE06": -0.083}], "agreement": {"margin": 0.02, "all methods": {"on_each_member's_sign": {"agree": 2, "disagree": 0}, "on_each_pair's_order": {"agree": 1, "disagree": 0}}, "r²SCAN against r²SCAN+rVV10": {"on_each_member's_sign": {"agree": 2, "disagree": 0}, "on_each_pair's_order": {"agree": 1, "disagree": 0}, "mean_difference": -0.114, "mean_absolute_difference_as_percent_of_the_mean_size": 29.2, "mean_absolute_difference_in_changes_between_members_as_percent_of_their_mean_size": 11.7}, "PBEsol against r²SCAN+rVV10": {"on_each_member's_sign": {"agree": 2, "disagree": 0}, "on_each_pair's_order": {"agree": 1, "disagree": 0}, "mean_difference": -0.153, "mean_absolute_difference_as_percent_of_the_mean_size": 39.3, "mean_absolute_difference_in_changes_between_members_as_percent_of_their_mean_size": 8.7}, "LDA against r²SCAN+rVV10": {"on_each_member's_sign": {"agree": 2, "disagree": 0}, "on_each_pair's_order": {"agree": 1, "disagree": 0}, "mean_difference": -0.273, "mean_absolute_difference_as_percent_of_the_mean_size": 70.2, "mean_absolute_difference_in_changes_between_members_as_percent_of_their_mean_size": 25.4}, "one-shot HSE06 against r²SCAN+rVV10": {"on_each_member's_sign": {"agree": 2, "disagree": 0}, "on_each_pair's_order": {"agree": 1, "disagree": 0}, "mean_difference": -0.0825, "mean_absolute_difference_as_percent_of_the_mean_size": 28.4, "mean_absolute_difference_in_changes_between_members_as_percent_of_their_mean_size": 28.4}}}, {"quantity": "the film's energy over the compound's usual crystal, against free H2O at 0 K, in meV per cation", "methods_and_checks": ["Single points, in VASP unless another code is named, on r²SCAN+rVV10 structures that the learned potential PET-MAD searched, at 0 K with static nuclei. One-shot HSE06 is HSE06's energy and levels on r²SCAN+rVV10's orbitals, without self-consistency. r²SCAN+rVV10's adsorption energies of water, with no vibrations, against 10 heats measured on oxides' powders: 39% off on average (our mark is 25%), and 10 are too large in size; the changes between them are 59% off (mark 50%), and 26 of 33 go the right way. This missed our marks. r²SCAN+rVV10's adsorption energies of water and ammonia, with no vibrations, against 6 from thermal desorption off single faces of TiO2 and MgO: 24% off on average (our mark is 25%), and 5 are too large in size; the changes between them are 40% off (mark 50%), and 6 of 6 go the right way. This met our marks. r²SCAN+rVV10's surface energies with water, against 7 measured on powders: 62% off on average (our mark is 25%), and 0 are too large in size; the changes between them are 92% off (mark 50%), and 13 of 17 go the right way. This missed our marks. A search with twice the effort, from another seed, found a lower form, by over 0.02 J/m², in 3 of 34 films with an ending or moved ions that keep their phase. The largest gain was 0.09 J/m², or 8% of their mean surface energy. The records give the forms so found, but a film with no such start may have missed as much."], "members": [{"member": "n = 3", "note": "The bare film that its change counts from lies on another cut of the crystal, so that change includes rearranging the film from one cut to the other.", "r²SCAN+rVV10": 212.7, "r²SCAN": 185.8, "PBEsol": 179.1, "LDA": 168.1, "one-shot HSE06": 190.7}, {"member": "n = 6", "note": "It was cut through a plane of cations, which left at least one face grooved or stepped, with its outer plane only partly filled. Its layers here are equal groups of cations in order of their heights as cut, and one may span two planes.", "r²SCAN+rVV10": -10.8, "r²SCAN": -11.7, "PBEsol": -25.1, "LDA": -112.5, "one-shot HSE06": 30.7}], "agreement": {"margin": 3.0, "all methods": {"on_each_member's_sign": {"agree": 1, "disagree": 1}, "on_each_pair's_order": {"agree": 1, "disagree": 0}}, "r²SCAN against r²SCAN+rVV10": {"on_each_member's_sign": {"agree": 2, "disagree": 0}, "on_each_pair's_order": {"agree": 1, "disagree": 0}, "mean_difference": -13.9, "mean_absolute_difference_as_percent_of_the_mean_size": 12.4, "mean_absolute_difference_in_changes_between_members_as_percent_of_their_mean_size": 11.6}, "PBEsol against r²SCAN+rVV10": {"on_each_member's_sign": {"agree": 2, "disagree": 0}, "on_each_pair's_order": {"agree": 1, "disagree": 0}, "mean_difference": -23.9, "mean_absolute_difference_as_percent_of_the_mean_size": 21.4, "mean_absolute_difference_in_changes_between_members_as_percent_of_their_mean_size": 8.6}, "LDA against r²SCAN+rVV10": {"on_each_member's_sign": {"agree": 2, "disagree": 0}, "on_each_pair's_order": {"agree": 1, "disagree": 0}, "mean_difference": -73.2, "mean_absolute_difference_as_percent_of_the_mean_size": 65.5, "mean_absolute_difference_in_changes_between_members_as_percent_of_their_mean_size": 25.5}, "one-shot HSE06 against r²SCAN+rVV10": {"on_each_member's_sign": {"agree": 1, "disagree": 1}, "on_each_pair's_order": {"agree": 1, "disagree": 0}, "mean_difference": 9.75, "mean_absolute_difference_as_percent_of_the_mean_size": 28.4, "mean_absolute_difference_in_changes_between_members_as_percent_of_their_mean_size": 28.4}}}, {"quantity": "the film's gap, in eV", "methods_and_checks": ["Single points, in VASP unless another code is named, on r²SCAN+rVV10 structures that the learned potential PET-MAD searched, at 0 K with static nuclei. One-shot HSE06 is HSE06's energy and levels on r²SCAN+rVV10's orbitals, without self-consistency. The crystals' ionisation energies in HSE06, one-shot or self-consistent, against 9 from photoemission on oxides and GaN: 7% off on average (our mark is 10%), and 3 are too large in size; the changes between them are 71% off (mark 50%), and 24 of 27 go the right way. This missed our marks. A search with twice the effort, from another seed, found a lower form, by over 0.02 J/m², in 3 of 34 films with an ending or moved ions that keep their phase. The largest gain was 0.09 J/m², or 8% of their mean surface energy. The records give the forms so found, but a film with no such start may have missed as much. With hydrogen on the faces, the levels depend on which of several nearly tied arrangements is lowest. In 33 of our first 94 watered films with several forms, those within 0.1 eV of each other differed by over 0.5 eV in the vacuum's step, and by up to 1.9 eV, or 30% of an ionisation energy. One-shot gaps are wider than self-consistent ones by 10% in TiO2, 32% in CeO2, and within 5% of them in our other compounds that had both."], "members": [{"member": "n = 3", "note": "The bare film that its change counts from lies on another cut of the crystal, so that change includes rearranging the film from one cut to the other.", "r²SCAN+rVV10": 4.3, "one-shot HSE06": 5.51}, {"member": "n = 6", "note": "It was cut through a plane of cations, which left at least one face grooved or stepped, with its outer plane only partly filled. Its layers here are equal groups of cations in order of their heights as cut, and one may span two planes.", "r²SCAN+rVV10": 4.39, "one-shot HSE06": 5.61}], "agreement": {"margin": 0.05, "one-shot HSE06 against r²SCAN+rVV10": {"on_each_member's_sign": {"agree": 2, "disagree": 0}, "on_each_pair's_order": {"agree": 1, "disagree": 0}, "mean_difference": 1.22, "mean_absolute_difference_as_percent_of_the_mean_size": 28.0, "mean_absolute_difference_in_changes_between_members_as_percent_of_their_mean_size": 11.1}}}, {"quantity": "the crystal's ionisation energy through the film's faces, as their mean, in eV", "methods_and_checks": ["Single points, in VASP unless another code is named, on r²SCAN+rVV10 structures that the learned potential PET-MAD searched, at 0 K with static nuclei. One-shot HSE06 is HSE06's energy and levels on r²SCAN+rVV10's orbitals, without self-consistency. The crystals' ionisation energies in HSE06, one-shot or self-consistent, against 9 from photoemission on oxides and GaN: 7% off on average (our mark is 10%), and 3 are too large in size; the changes between them are 71% off (mark 50%), and 24 of 27 go the right way. This missed our marks. A search with twice the effort, from another seed, found a lower form, by over 0.02 J/m², in 3 of 34 films with an ending or moved ions that keep their phase. The largest gain was 0.09 J/m², or 8% of their mean surface energy. The records give the forms so found, but a film with no such start may have missed as much. With hydrogen on the faces, the levels depend on which of several nearly tied arrangements is lowest. In 33 of our first 94 watered films with several forms, those within 0.1 eV of each other differed by over 0.5 eV in the vacuum's step, and by up to 1.9 eV, or 30% of an ionisation energy. One-shot gaps are wider than self-consistent ones by 10% in TiO2, 32% in CeO2, and within 5% of them in our other compounds that had both."], "members": [{"member": "n = 3", "note": "The bare film that its change counts from lies on another cut of the crystal, so that change includes rearranging the film from one cut to the other.", "r²SCAN+rVV10": 6.7, "one-shot HSE06": 7.45}, {"member": "n = 6", "note": "It was cut through a plane of cations, which left at least one face grooved or stepped, with its outer plane only partly filled. Its layers here are equal groups of cations in order of their heights as cut, and one may span two planes.", "r²SCAN+rVV10": 5.78, "one-shot HSE06": 6.53}], "agreement": {"margin": 0.05, "one-shot HSE06 against r²SCAN+rVV10": {"on_each_member's_sign": {"agree": 2, "disagree": 0}, "on_each_pair's_order": {"agree": 1, "disagree": 0}, "mean_difference": 0.75, "mean_absolute_difference_as_percent_of_the_mean_size": 12.0, "mean_absolute_difference_in_changes_between_members_as_percent_of_their_mean_size": 0.0}}}, {"quantity": "the energy of the change from the bare film, against free H2O at 0 K, in eV for each (H2O taken up)", "methods_and_checks": ["Single points, in VASP unless another code is named, on r²SCAN+rVV10 structures that the learned potential PET-MAD searched, at 0 K with static nuclei. One-shot HSE06 is HSE06's energy and levels on r²SCAN+rVV10's orbitals, without self-consistency. r²SCAN+rVV10's adsorption energies of water, with no vibrations, against 10 heats measured on oxides' powders: 39% off on average (our mark is 25%), and 10 are too large in size; the changes between them are 59% off (mark 50%), and 26 of 33 go the right way. This missed our marks. r²SCAN+rVV10's adsorption energies of water and ammonia, with no vibrations, against 6 from thermal desorption off single faces of TiO2 and MgO: 24% off on average (our mark is 25%), and 5 are too large in size; the changes between them are 40% off (mark 50%), and 6 of 6 go the right way. This met our marks. r²SCAN+rVV10's surface energies with water, against 7 measured on powders: 62% off on average (our mark is 25%), and 0 are too large in size; the changes between them are 92% off (mark 50%), and 13 of 17 go the right way. This missed our marks. A search with twice the effort, from another seed, found a lower form, by over 0.02 J/m², in 3 of 34 films with an ending or moved ions that keep their phase. The largest gain was 0.09 J/m², or 8% of their mean surface energy. The records give the forms so found, but a film with no such start may have missed as much."], "members": [{"member": "n = 3", "note": "The bare film that its change counts from lies on another cut of the crystal, so that change includes rearranging the film from one cut to the other.", "r²SCAN+rVV10": -1.743, "r²SCAN": -1.581, "PBEsol": -1.483, "LDA": -1.857, "one-shot HSE06": -1.44}, {"member": "n = 6", "note": "It was cut through a plane of cations, which left at least one face grooved or stepped, with its outer plane only partly filled. Its layers here are equal groups of cations in order of their heights as cut, and one may span two planes.", "r²SCAN+rVV10": -1.467, "r²SCAN": -1.317, "PBEsol": -1.286, "LDA": -1.676, "one-shot HSE06": -1.147}], "agreement": {"margin": 0.03, "all methods": {"on_each_member's_sign": {"agree": 2, "disagree": 0}, "on_each_pair's_order": {"agree": 1, "disagree": 0}}, "r²SCAN against r²SCAN+rVV10": {"on_each_member's_sign": {"agree": 2, "disagree": 0}, "on_each_pair's_order": {"agree": 1, "disagree": 0}, "mean_difference": 0.156, "mean_absolute_difference_as_percent_of_the_mean_size": 9.7, "mean_absolute_difference_in_changes_between_members_as_percent_of_their_mean_size": 4.3}, "PBEsol against r²SCAN+rVV10": {"on_each_member's_sign": {"agree": 2, "disagree": 0}, "on_each_pair's_order": {"agree": 1, "disagree": 0}, "mean_difference": 0.221, "mean_absolute_difference_as_percent_of_the_mean_size": 13.7, "mean_absolute_difference_in_changes_between_members_as_percent_of_their_mean_size": 28.6}, "LDA against r²SCAN+rVV10": {"on_each_member's_sign": {"agree": 2, "disagree": 0}, "on_each_pair's_order": {"agree": 1, "disagree": 0}, "mean_difference": -0.161, "mean_absolute_difference_as_percent_of_the_mean_size": 10.1, "mean_absolute_difference_in_changes_between_members_as_percent_of_their_mean_size": 34.4}, "one-shot HSE06 against r²SCAN+rVV10": {"on_each_member's_sign": {"agree": 2, "disagree": 0}, "on_each_pair's_order": {"agree": 1, "disagree": 0}, "mean_difference": 0.312, "mean_absolute_difference_as_percent_of_the_mean_size": 19.4, "mean_absolute_difference_in_changes_between_members_as_percent_of_their_mean_size": 6.2}}}, {"quantity": "the mean surface stress, in N/m", "methods_and_checks": ["Single points, in VASP unless another code is named, on r²SCAN+rVV10 structures that the learned potential PET-MAD searched, at 0 K with static nuclei. One-shot HSE06 is HSE06's energy and levels on r²SCAN+rVV10's orbitals, without self-consistency. It hasn't been checked against measurements. A search with twice the effort, from another seed, found a lower form, by over 0.02 J/m², in 3 of 34 films with an ending or moved ions that keep their phase. The largest gain was 0.09 J/m², or 8% of their mean surface energy. The records give the forms so found, but a film with no such start may have missed as much."], "members": [{"member": "n = 3", "note": "The bare film that its change counts from lies on another cut of the crystal, so that change includes rearranging the film from one cut to the other.", "r²SCAN+rVV10": 0.67}, {"member": "n = 6", "note": "It was cut through a plane of cations, which left at least one face grooved or stepped, with its outer plane only partly filled. Its layers here are equal groups of cations in order of their heights as cut, and one may span two planes.", "r²SCAN+rVV10": 0.61}]}]}